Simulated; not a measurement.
{"formula": "ScZr2Sn", "space_group": "Cmcm", "property": "plasma frequency and Fermi velocity", "method": {"name": "r²SCAN", "program": "The DFT code and BoltzTraP2 26.3.1", "known_error": "In our tests on 28 metals, its plasma frequencies missed the measured ones by 13% in the median and were mostly too high, most of all in the magnets Fe and FeSn, at 1.7 and 2.6 times the measured."}, "notes": ["BoltzTraP2 interpolated the bands from 1347 irreducible k-points. The sums over the Fermi surface are at 300 K, without spin–orbit coupling. The plasma frequency is Drude's, unscreened. All electrons are taken to have one mean free path λ, which isn't calculated. Correlations that make electrons heavier are left out."], "structure": {"cell": {"a": 4.286, "b": 20.721, "c": 4.294}, "sites": [["Sc", "4c", 0, 0.1896, 0.25], ["Zr", "4c", 0, 0.5556, 0.25], ["Zr", "4c", 0, 0.9421, 0.25], ["Sn", "4c", 0, 0.3331, 0.25]], "relaxed_in": "r²SCAN", "starting_structure": "a calculated one from the Alexandria database"}, "values": {"plasma_frequency_eV": 2.05, "rms_fermi_velocity_1e5_m_per_s": 3.13, "resistivity_times_mean_free_path_1e-16_ohm_m2": 39.6, "lowest_plasma_frequency_eV": 0.99, "highest_plasma_frequency_eV": 2.71, "resistivity_times_mean_free_path_along_best_axis_1e-16_ohm_m2": 24.8, "resistivity_times_mean_free_path_along_worst_axis_1e-16_ohm_m2": 149}, "ground_state": {"method": "r²SCAN", "program": "dft", "energy_above_hull_meV_per_atom": 10, "magnetic_order": "none"}, "notes_on_the_results": {"notes": ["The plasma frequency is 2.71 eV along c, 2.07 along a and 0.99 along b, with a root mean square of 2.05. On their own k-mesh, these sums have 0.39 states per eV and atom at the Fermi level.", "The resistivity times λ is 24.8 × 10⁻¹⁶ Ω m² along c, 34.9 along a and 149 along b, with a harmonic mean of 39.6."]}, "run_times": {"this_property": ["r²SCAN single point with band energies (8 atoms, 270 k-points, bands at 85 k-points): 28 s on 4 vCPUs (AMD EPYC).", "r²SCAN single point with band energies, 6 runs (8 atoms, 270 k-points): from 12 s (bands at 216 k-points) to 32 s (bands at 1,347 k-points) on 16 vCPUs (AMD EPYC), summing to 1.8 min.", "BoltzTraP2, band interpolation and Boltzmann transport, 4 runs (8 atoms): from 3 s (7 bands, 85 irreducible k-points) to 13 s (8 bands, 1,347 irreducible k-points) on 4 vCPUs (AMD EPYC), summing to 24 s.", "Together these used 32 vCPU-minutes."]}}